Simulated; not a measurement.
{"formula": "In2S3", "space_group": "I4_1/amd", "property": "band gap", "method": {"name": "HSE06, without phonons or spin–orbit coupling, but for the values that name the coupling", "program": "dft", "known_error": "In our tests on 150 semiconductors to which it gave 1 to 4 eV, HSE06 missed the measured gap by 0.3 eV on average, and was up to about 1 eV too narrow in ionic ones."}, "notes": ["Whether the gap is direct is left open, since the calculated cell is nearly 3 copies of a smaller one, whose bands it folds together."], "values": {"band_gap_eV": 1.87, "gap_type": null, "least_direct_gap_eV": null, "band_gap_with_spin_orbit_eV": 1.87}, "measured": ["The measured band gap is about 2.1 eV, at an unstated temperature, taken here to be of the form with space group I4_1/amd (quoted by Ruiz-Fuertes et al., arXiv:0711.3702, 2007).", "The measured optical gap is 2.1 eV, at an unstated temperature, on a film, taken here to be of the form with space group I4_1/amd (quoted by Hamici et al., arXiv:1806.03946, 2018).", "A measured gap includes the effects of vibrations and of spin–orbit coupling, which usually narrow it, and an optical one is lower again by the exciton's binding. Where the gap is indirect, a value that isn't said to be direct or indirect may be the lowest direct gap.", "A measured optical gap includes the effect of vibrations, which usually narrow it, by as much as 1 eV in the widest gaps. The exciton's binding lowers it too, and only some calculations include that. It can lie above a calculated one where the gap is indirect or forbidden, or where it is read from a Tauc plot, which depends on the kind of transition that is assumed.", "Measured: band gap 2.1 eV (β, indirect).", "Measured: band gap 2.0 eV (β, direct).", "Measured: band gap 2.1 eV."], "structure": {"origin_choice": 2, "cell": {"a": 7.678, "c": 32.653}, "sites": [["In", "8c", 0, 0, 0], ["In", "8e", 0, 0.25, 0.2045], ["In", "16h", 0, 0.018, 0.6679], ["S", "16h", 0, 0.0066, 0.7493], ["S", "16h", 0, 0.0118, 0.0778], ["S", "16h", 0, 0.0217, 0.4129]], "relaxed_in": "r²SCAN", "starting_structure": "a measured one from the Crystallography Open Database"}, "ground_state": {"method": "r²SCAN", "program": "dft", "energy_above_hull_meV_per_atom": 0, "band_gap_eV": 1.4, "magnetic_order": "none"}, "notes_on_the_results": {"notes": ["Spin–orbit coupling doesn't change the gap in r²SCAN on this structure, and so is taken not to change HSE06's."]}, "run_times": {"this_property": ["HSE06 single point with band energies (40 atoms, 9 k-points, bands at 1 k-point): 25 s on 32 vCPUs (AMD EPYC).", "r²SCAN+SOC single point with band energies (40 atoms, 9 k-points, with a search for the band edges over many further k-points): 31 s on 16 vCPUs (AMD EPYC).", "Together these used 22 vCPU-minutes.", "Of these, the runs added for a study of the band edges with spin–orbit coupling (methods run: r²SCAN+SOC) used 8.3 vCPU-minutes.", "A calculation may also rest on runs that weren't added for it."]}}